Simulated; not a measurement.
{"formula": "TlLaMgTe3", "space_group": "Cmcm", "property": "orbital make-up of the electronic states", "method": {"name": "r²SCAN+rVV10, with Löwdin's projections of the states", "program": "our DFT code", "known_error": "In our tests on 61 crystals, our DFT code and VASP agreed within 0.05 eV on a centre and 1 point on a share nine times in ten, but another choice of orbitals often changes a share by 10 to 60% of itself, and typically moves a centre by 0.1 eV, or by 0.3 for an early metal's d and 0.7 for a metal's p."}, "notes": ["Our DFT code projects the states on free atoms' orbitals, made orthogonal by Löwdin's method, and our own script averages over energy, so counts and shares are approximate.", "A shell's centre is the mean energy of the middle 80% of its filled states, over all its element's atoms, and its marks are the means around their 10% and 90% points. Its count includes its share of the bonds, so a formally empty shell has one too.", "The shares of the highest filled and the lowest empty state are means over any states that are degenerate with them. Those within 0.3 eV can differ, since a flatter band nearby can outweigh that state.", "The rest of the states lies in shells that aren't named, such as most elements' outer s, or in no orbital, as between the atoms. Most metals' empty p shells aren't projected on, so their neighbours' counts and shares take in part of that weight.", "The d shell of La is wide enough to take in part of the neighbours' states, so its weight in the filled states can be too high.", "The f shell of La is empty in the free atom, so its count is mixed in from other states, and its weight in the filled states depends much on the projection.", "r²SCAN puts the empty f levels of La too low, so their share of the lowest empty states can be too high.", "These states are calculated without spin–orbit coupling, which would split Te 5p and Tl 6p.", "The remaining notes are on the crystal's structure and ground state.", "The gap in r²SCAN+rVV10 is typically 20 to 30% too narrow, by our tests.", "With spin–orbit coupling a gap in r²SCAN+rVV10 is usually too narrow, so it needn't be nearer the real one than the gap without."], "values": {"filled_shells": {"Tl 6s": {"electrons_per_atom": 2.0, "centre_eV": -4.62, "lower_mark_eV": -5.3, "upper_mark_eV": -1.1}, "Tl 6p": {"electrons_per_atom": 1.0, "centre_eV": null, "lower_mark_eV": null, "upper_mark_eV": -1.0}, "La 5d": {"electrons_per_atom": 1.9, "centre_eV": null, "lower_mark_eV": null, "upper_mark_eV": -0.9}, "La 4f": {"electrons_per_atom": 0.2, "centre_eV": -0.93, "lower_mark_eV": -3.3, "upper_mark_eV": -0.3}, "Te 5s": {"electrons_per_atom": 1.8, "centre_eV": -10.1, "lower_mark_eV": -10.8, "upper_mark_eV": -8.7}, "Te 5p": {"electrons_per_atom": 4.7, "centre_eV": -1.6, "lower_mark_eV": -3.3, "upper_mark_eV": -0.6}}, "shares_within_0.3_eV_of_the_valence_band_top_percent": {"Te 5p": 80, "Tl 6s": 9, "La 4f": 5, "La 5d": 2, "Tl 6p": 2, "Te 5s": 1, "the rest": 2}, "shares_within_0.3_eV_of_the_conduction_band_bottom_percent": {"La 5d": 53, "Tl 6p": 18, "Te 5p": 9, "La 4f": 8, "Te 5s": 1, "the rest": 11}, "shares_of_the_highest_filled_state_percent": {"Te 5p": 80, "Tl 6s": 11, "La 4f": 5, "Te 5s": 1, "La 5d": 1, "Tl 6p": 1, "the rest": 2}, "shares_of_the_lowest_empty_state_percent": {"La 5d": 67, "Te 5p": 10, "Tl 6p": 8, "Te 5s": 2, "the rest": 12}}, "structure": {"cell": {"a": 4.615, "b": 14.968, "c": 12.25}, "sites": [["Tl", "4c", 0, 0.2441, 0.25], ["La", "4a", 0, 0, 0], ["Mg", "4c", 0, 0.5345, 0.25], ["Te", "4c", 0, 0.9238, 0.25], ["Te", "8f", 0, 0.3596, 0.5653]], "relaxed_in": "r²SCAN+rVV10", "starting_structure": "a calculated one from the Open Quantum Materials Database"}, "ground_state": {"method": "r²SCAN+rVV10", "program": "our DFT code", "energy_above_hull_meV_per_atom": 48, "magnetic_order": "none"}, "notes_on_the_results": {"notes": ["Part of Tl 6p lies far down, among the s bands, which pull its lower mark down to −10.2 eV, and can pull its centre too, which comes out at −3.34 eV, so neither is given as a value.", "Part of La 5d lies far down, among the s bands, which pull its lower mark down to −8.7 eV, and can pull its centre too, which comes out at −2.37 eV, so neither is given as a value.", "Energies are from the valence-band top, and states are counted down to −12 eV, or −17 for Tl 6s, Tl 6p, La 5d, Te 5s and Te 5p. A shell may have gaps between its marks, so its centre is a mean and needn't be a level. Weight in a distant band can pull a mark far out, and the centre too."]}, "run_times": {"this_property": ["Our DFT code, r²SCAN+rVV10 single point with density of states (12 atoms, 108 k-points, 845-point k-mesh for the density of states): 60 s on 16 vCPUs (Intel Xeon)."]}}